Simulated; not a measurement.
{"formula": "TbRu2CP", "space_group": "Cmcm", "property": "band gap", "method": {"name": "HSE06, without phonons or spin–orbit coupling", "program": "our DFT code", "known_error": "In our tests HSE06 closed several narrow gaps, of up to 0.3 eV, and an optical one of 0.75 eV. A zero can also be false where the real crystal has a lower symmetry."}, "notes": ["The remaining notes are on the crystal's structure and ground state.", "Tb is calculated as trivalent, with its 4f electrons held in the core, so their moment and levels are left out. Its PAW file is pslibrary's, regenerated with an added f projector that was set by agreement with VASP."], "values": {"band_gap_eV": 0.0}, "structure": {"cell": {"a": 3.784, "b": 10.955, "c": 7.037}, "sites": [["Tb", "4c", 0, 0.4554, 0.25], ["Ru", "8f", 0, 0.1657, 0.0535], ["C", "4a", 0, 0, 0], ["P", "4c", 0, 0.7308, 0.25]], "relaxed_in": "r²SCAN", "starting_structure": "a calculated one from the Materials Project"}, "ground_state": {"method": "r²SCAN", "program": "our DFT code", "energy_above_hull_meV_per_atom": 0, "band_gap_eV": 0.0, "magnetic_order_without_4f_moments": "none"}, "run_times": {"this_property": ["Our DFT code, HSE06 single point with band energies (10 atoms, 96 k-points, bands at 8 k-points): 2.4 min on 16 vCPUs (AMD EPYC)."]}}